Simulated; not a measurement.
{"formula": "C14H14CuN4O6", "space_group": "P-1", "property": "effective masses", "method": {"name": "r²SCAN+rVV10 without spin–orbit coupling or phonons, as the bare bands' conductivity masses, averaged over each edge's carriers at 300 K", "program": "The DFT code and BoltzTraP2 26.3.1", "known_error": "We have no test on magnets or on bands as narrow as its electrons' and holes', whose masses depend strongly on the functional, and whose real carriers often hop as small polarons."}, "notes": ["A carrier's mass is the harmonic mean over directions.", "The distance to the next band is the least at one k-point, among the states within 0.1 eV of the edge.", "A density-of-states mass is that of one band with both spins which would hold as many carriers.", "The moments are held in their order, which a real crystal may have lost at 300 K. Another order, even of nearly the same energy, can halve or double a heavy mass.", "Values are capped at 50 mₑ. A heavier mass is only rough, and the interpolation's noise can make it far too light.", "Coordinates of k are in the reciprocal axes of the conventional cell.", "The remaining notes are on the crystal's structure and ground state.", "r²SCAN binds monovalent Cu in oxides too weakly against divalent Cu and the metal, by about 0.1 eV for each Cu atom in our test against measurement. So it makes Cu₂O unstable against CuO and Cu, though the real one is stable.", "Without a U, the gap in r²SCAN+rVV10 of a compound with moments on an open d shell can be several times too narrow.", "r²SCAN+rVV10 can choose the wrong magnetic order, or give one to a crystal that really has none."], "caution": "Some of these results are doubtful; see the notes after them.", "structure": {"cell": {"a": 5.875, "b": 7.974, "c": 8.51, "alpha": 78.41, "beta": 76.12, "gamma": 88.71}, "sites": [["Cu", "1a", 0, 0, 0], ["C", "2i", 0.1038, 0.7421, 0.5187], ["C", "2i", 0.1167, 0.3458, 0.9637], ["C", "2i", 0.1386, 0.6591, 0.9383], ["C", "2i", 0.2388, 0.5037, 0.9009], ["C", "2i", 0.2643, 0.9173, 0.249], ["C", "2i", 0.474, 0.5067, 0.8099], ["C", "2i", 0.4734, 0.1804, 0.5735], ["O", "2i", 0.0664, 0.9248, 0.2164], ["O", "2i", 0.2093, 0.2055, 0.9456], ["O", "2i", 0.245, 0.7994, 0.8953], ["N", "2i", 0.2955, 0.8362, 0.3931], ["N", "2i", 0.3332, 0.4914, 0.2657], ["H", "2i", 0.0431, 0.2711, 0.5347], ["H", "2i", 0.0504, 0.8091, 0.6213], ["H", "2i", 0.1621, 0.6149, 0.5643], ["H", "2i", 0.3494, 0.0901, 0.6649], ["H", "2i", 0.4209, 0.9793, 0.1607], ["H", "2i", 0.4138, 0.3107, 0.577], ["H", "2i", 0.4831, 0.1576, 0.4499]], "relaxed_in": "r²SCAN+rVV10", "starting_structure": "a measured one from the Crystallography Open Database"}, "values": {"electron_mass_mₑ": 10, "electron_masses_by_direction_mₑ": {"along b": 3.8, "at 2° from a": 36, "normal to the ab plane": "over 50"}, "electron_density_of_states_mass_mₑ": 7.5, "effective_density_of_conduction_states_at_300_K_per_cm3": 5.2e+20, "conduction_bottom_at": "zone-boundary point k = (0.5, 0, 0.5)", "distance_to_the_next_conduction_band_of_its_spin_eV": 0.05, "distance_to_the_conduction_bottom_of_the_other_spin_eV": 0.08, "hole_mass_mₑ": 5.4, "hole_masses_by_direction_mₑ": {"along b": 1.8, "at 2° from a": "over 50", "normal to the ab plane": "over 50"}, "hole_density_of_states_mass_mₑ": 6.6, "effective_density_of_valence_states_at_300_K_per_cm3": 4.3e+20, "valence_top_at": "zone-boundary point k = (0, 0, 0.5)", "distance_to_the_next_valence_band_of_its_spin_eV": 0.43, "distance_to_the_valence_top_of_the_other_spin_eV": 0.41}, "ground_state": {"method": "r²SCAN+rVV10", "program": "dft", "energy_above_hull_meV_per_atom": 275, "magnetic_order": "ferromagnetic", "kind_of_order_is_decided_in_this_method": false}, "notes_on_the_results": {"notes": ["Electrons, whose edge lies at the zone-boundary point k = (0.5, 0, 0.5): 3.79 mₑ along b, 36.5 at 2° from a and 1300 normal to the ab plane, with a harmonic mean of 10.3. Their density-of-states mass, that of one band with both spins which would hold as many carriers as all their valleys do, is 7.51 mₑ. At the edge's own wavevector, the next band of its spin lies 0.31 eV higher. Among the states within 0.1 eV of the edge, that vertical distance falls to about 0.05 eV. The other spin's edge lies about 0.08 eV higher.", "Holes, whose edge lies at the zone-boundary point k = (0, 0, 0.5): 1.83 mₑ along b, 120 at 2° from a and 3900 normal to the ab plane, with a harmonic mean of 5.39. Their density-of-states mass, that of one band with both spins which would hold as many carriers as all their valleys do, is 6.62 mₑ. At the edge's own wavevector, the next band of its spin lies 0.50 eV lower. Among the states within 0.1 eV of the edge, that vertical distance falls to about 0.43 eV. The other spin's edge lies about 0.41 eV lower.", "HSE06 puts the conduction bottom at zone-boundary point k = (0.5, −0.5, 0), so the electrons' masses may differ from these.", "The gap of these bands, 1.29 eV, is well under HSE06's, 2.64, but HSE06 can overstate the gaps of such compounds, so either may be the nearer.", "The remaining notes are on the crystal's structure and ground state.", "Its volume ends 6% smaller than in the measured structure from which it began. The calculation leaves out thermal and zero-point expansion.", "The magnetic order is undecided, since the lowest states are too close to rank with confidence.", "The gap depends on the order: in r²SCAN+rVV10 and on the same k-points, another state, with opposed spins and no net moment, has a gap that is 0.13 eV wider."]}, "run_times": {"this_property": ["r²SCAN+rVV10 single point with band energies, 4 runs (39 atoms, 120 k-points, spin-polarised): from 42 s (bands at 74 k-points) to 80 s (bands at 320 k-points) on 16 vCPUs (AMD EPYC), summing to 4.2 min.", "BoltzTraP2, band interpolation and Boltzmann transport (39 atoms, 6 bands, 340 irreducible k-points): 3 s on 4 vCPUs (AMD EPYC).", "Together these used 67 vCPU-minutes."]}}